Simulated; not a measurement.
{"formula": "Rb2UPu2Se6", "space_group": "C2/m", "property": "effective masses", "method": {"name": "r²SCAN+rVV10 without spin–orbit coupling or phonons, as the bare bands' conductivity masses, averaged over each edge's carriers at 300 K", "program": "The DFT code and BoltzTraP2 26.3.1", "known_error": "We have no test on magnets or on bands as narrow as its electrons', whose masses depend strongly on the functional, and whose real carriers often hop as small polarons."}, "notes": ["A carrier's mass is the harmonic mean over directions.", "The distance to the next band is the least at one k-point, among the states within 0.1 eV of the edge.", "A density-of-states mass is that of one band with both spins which would hold as many carriers.", "The moments are held in their order, which a real crystal may have lost at 300 K. Another order, even of nearly the same energy, can halve or double a heavy mass.", "Values are capped at 50 mₑ. A heavier mass is only rough, and the interpolation's noise can make it far too light.", "In reality an actinide's 5f bands are much changed by spin–orbit coupling and by correlation, which are left out, so the figures for any edge that is made of them are only a rough guide.", "Coordinates of k are in the reciprocal axes of the conventional cell.", "The remaining notes are on the crystal's structure and ground state.", "A partly filled 5f shell has several states in r²SCAN, and a calculation can end in one that is up to 0.1 eV per atom above the lowest, with another gap and another ranking of the magnetic orders.", "The ground state's moments on uranium and plutonium are the spins alone, without the orbital moments that spin–orbit coupling brings. The real moments on uranium and plutonium, and their order, may be quite different, or they may vanish.", "r²SCAN puts the filled 5f levels of uranium and plutonium too high and the empty ones too low, so the real gap may be much wider than r²SCAN's.", "r²SCAN+rVV10 can choose the wrong magnetic order, or give one to a crystal that really has none."], "caution": "Some of these results are doubtful; see the notes after them.", "structure": {"cell": {"a": 7.367, "b": 12.716, "c": 8.338, "beta": 107.24}, "sites": [["Rb", "4g", 0, 0.1699, 0], ["U", "2c", 0, 0, 0.5], ["Pu", "4h", 0, 0.3351, 0.5], ["Se", "4i", 0.2611, 0, 0.3037], ["Se", "8j", 0.228, 0.1623, 0.6936]], "relaxed_in": "r²SCAN+rVV10", "starting_structure": "a calculated one from the Alexandria database"}, "values": {"electron_mass_mₑ": 7.6, "electron_masses_by_direction_mₑ": {"along b": 4.0, "along a": 7.3, "normal to the ab plane": "over 50"}, "electron_density_of_states_mass_mₑ": 9.9, "effective_density_of_conduction_states_at_300_K_per_cm3": 7.8e+20, "conduction_bottom_at": "near k = (0.01, 0.52, 0.49)", "distance_to_the_next_conduction_band_of_its_spin_eV": 0.0, "distance_to_the_conduction_bottom_of_the_other_spin_eV": 0.94, "hole_mass_mₑ": 2.0, "hole_masses_by_direction_mₑ": {"along a": 0.9, "along b": 2.5, "normal to the ab plane": "over 50"}, "hole_density_of_states_mass_mₑ": 3.4, "effective_density_of_valence_states_at_300_K_per_cm3": 1.6e+20, "valence_top_at": "near k = (0.66, 0, −0.19)", "distance_to_the_next_valence_band_of_its_spin_eV": 0.26, "distance_to_the_valence_top_of_the_other_spin_eV": 1.55}, "ground_state": {"method": "r²SCAN+rVV10", "program": "dft", "energy_above_hull_meV_per_atom": 8, "magnetic_order": "ferromagnetic", "kind_of_order_is_decided_in_this_method": false}, "notes_on_the_results": {"notes": ["Electrons, whose edge lies at a point near k = (0.01, 0.52, 0.49): 3.98 mₑ along b, 7.32 along a and 140 normal to the ab plane, with a harmonic mean of 7.60. Their density-of-states mass, that of one band with both spins which would hold as many carriers as all their valleys do, is 9.90 mₑ. At the edge's own wavevector, the next band of its spin lies 0.15 eV higher. Among the states within 0.1 eV of the edge, that vertical distance falls to zero. The other spin's edge lies about 0.94 eV higher.", "Holes, whose edge lies at a point near k = (0.66, 0, −0.19): 0.90 mₑ along a, 2.52 along b and 170 normal to the ab plane, with a harmonic mean of 1.99. Their density-of-states mass, that of one band with both spins which would hold as many carriers as all their valleys do, is 3.38 mₑ. At the edge's own wavevector, the next band of its spin lies 0.38 eV lower. Among the states within 0.1 eV of the edge, that vertical distance falls to about 0.26 eV. The other spin's edge lies about 1.55 eV lower.", "HSE06 puts the conduction bottom at zone-boundary point k = (0.5, 0.5, −0.5), so the electrons' masses may differ from these.", "HSE06 puts the valence top at Γ, so the holes' masses may differ from these.", "The gap of these bands, 0.39 eV, is well under HSE06's, 1.82, so their edges may be other states than the real ones, or have other shapes.", "A check of the slopes at some points suggests that the interpolation makes the electrons about 9% too heavy.", "The remaining notes are on the crystal's structure and ground state.", "The magnetic order is undecided, since the lowest states are too close to rank with confidence."]}, "run_times": {"this_property": ["r²SCAN+rVV10 single point with band energies, 6 runs (11 atoms, 144 k-points, spin-polarised): from 99 s (bands at 55 k-points) to 15 min (bands at 2 k-points) on 16 vCPUs, summing to 26 min.", "BoltzTraP2, band interpolation and Boltzmann transport (11 atoms, 11 bands, 567 irreducible k-points): 10 s on 4 vCPUs (AMD EPYC).", "Together these used 6.9 vCPU-hours."]}}